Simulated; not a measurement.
{"material": "amorphous SiO₂/largely crystalline HfO₂ with an oxide layer of 75% Po and 25% Dy", "family": "dipole layers between amorphous silica and largely crystalline hafnia", "design": {"dopant": "Dy", "codopant": "Po", "share": 75}, "added_cations_1e14_per_cm2": {"Dy": 1.81, "Po": 5.44}, "method": "Learned potentials made this structure. NEP89 quenched the two films, and PET-MAD relaxed them, and then, with every mass set to 25 u, melted the middle of the stack at 5000 K, held it at 3200 K for 4.5 ps, cooled it to 1400 K in 9 ps and then to 100 K, and relaxed it. r²SCAN in our DFT code at 500 eV (PAW, Γ point, dipole correction) then relaxed it for up to 12 steps, towards 0.12 eV/Å. Atoms tagged 0 stayed where the potentials put them, and those tagged 2 moved as one body. The undoped stacks' and crystalline oxides' values were calculated beforehand in our DFT code, with the same PAW files. A threshold shift is the vacuum step of a blank, which is the same stack with a layer of HfO₂, less this stack's. The learned potential is poor for open 4f shells, so it melted Y in place of Dy, and only the DFT relaxation tells the two apart. There Dy is trivalent, with its 4f electrons held in the core, so their levels are left out of the gap.", "check_against_measurements": "This method missed its check: for six elements, differences between mean shifts were 0.32 V off, where 0.25 was allowed and predicting no change gives 0.44. That supports a large change's direction, and not its size. The other quantities are unchecked. Measured with Dy alone, in other stacks: about −0.25 V from a 1 nm cap, of which an unknown share reached the interface (Van Elshocht et al., Journal of Vacuum Science and Technology B 27, 209, 2009). No measured shift was compared for Po.", "limits": "There is no silicon channel, gate metal or fixed charge, and the layer was put at the interface by hand. The potentials have no explicit long-range electrostatics. PET-MAD's energies favour large dipoles more than r²SCAN's do, so it probably exaggerates differences between layers. The slab's free faces can set its gap. The melt's height is fixed by an assumed volume for each oxide, which the added thickness mostly repeats.", "note": "This is one small glass. Its step scatters from glass to glass by 0.6 to 1.2 V, depending on the layer, so only the mean of many is a prediction. A state's shares are as our DFT code divides it among the atoms, and another division would give other shares.", "caution": "Some of these results are doubtful; see the notes after them.", "zero_of_the_shifts": "The blank only adds HfO₂ to HfO₂, which should shift nothing, yet its vacuum step lies 0.26 ± 0.05 V from that of the stack with no layer, for an unknown cause. So the zero of these shifts is unsure by about that much, and those from the blank were mostly more negative than the measured ones.", "threshold_shift_of_all_cells_V": {"mean": -0.756, "standard_error": 0.068, "cells": 127, "mean_from_the_stack_with_no_layer": -0.495}, "r2SCAN": {"vacuum_step_hafnia_less_silica_eV": -0.101, "slab_gap_eV": 2.58, "highest_filled_state_shares": {"O": 0.95, "Si": 0.0, "Hf": 0.05, "Po": 0.0, "Dy": 0.0}, "lowest_empty_state_shares": {"O": 0.47, "Si": 0.01, "Hf": 0.12, "Po": 0.4, "Dy": 0.01}, "threshold_shift_V": -1.129, "largest_force_left_eV_per_angstrom": 0.051, "dopants": {"Dy": {"effective_coordination_number": 5.38, "oxygen_bond_angstrom": 2.275, "share_of_its_oxygens_on_Si": 0.22, "share_of_its_oxygens_on_Hf": 0.33}, "Po": {"effective_coordination_number": 3.5, "oxygen_bond_angstrom": 2.081, "share_of_its_oxygens_on_Si": 0.29, "share_of_its_oxygens_on_Hf": 0.57}}, "Si_O_Si_bridges": 44, "oxygens_on_one_Si": 8, "O_O_bonds": 0}, "structure_from_the_learned_potentials": {"cell_angstrom": [10.5, 10.5, 30.0], "elements": "O Si O O Si Si O O O O O Si O Si O Si O O Si O O O O Si Si O Si O Si O Si O O O Si Si O O Si O O O Si O Si O Si Si Si O O O Si Si O O O Si O O O O O O O Si O O O O O O O O O Hf Hf O O O O O O O O Hf O O O O O O O Hf O O O O O O Hf Hf O O O O Hf O Hf Hf O O O Hf Hf O O O O Hf O O O Hf O Hf O O O Hf Hf Hf O Hf O Hf O Hf Hf Hf Hf O O Hf O Po Po O O Dy Po O O O Po O Dy O Po O Po O O O O O O", "tags": "10000011001001100010110110111100101010111001000100110000111000100000101021221112222212211222121221111221111112211112122111212222222222111122111111111111111111111111111", "positions_angstrom": [[8.68, 9.38, 9.906], [5.124, 1.172, 6.467], [5.323, 3.706, 8.805], [8.865, 1.651, 6.17], [7.66, 2.62, 6.688], [10.136, 1.412, 7.14], [8.306, 1.537, 13.416], [3.728, 2.08, 14.716], [8.237, 4.099, 6.436], [4.528, 6.225, 8.811], [10.228, 9.031, 12.188], [8.641, 9.618, 8.296], [7.549, 8.554, 5.445], [4.344, 2.608, 13.322], [3.169, 2.803, 12.242], [0.167, 6.698, 8.831], [8.772, 8.165, 7.594], [3.753, 8.69, 9.272], [2.973, 10.051, 9.672], [9.89, 0.076, 8.018], [9.984, 4.441, 10.442], [1.461, 1.744, 16.123], [0.75, 8.021, 8.034], [9.27, 8.36, 11.036], [1.359, 9.438, 12.192], [2.434, 0.303, 8.33], [6.389, 8.325, 11.439], [7.904, 7.842, 11.827], [2.324, 3.645, 11.174], [3.325, 4.381, 10.182], [5.025, 7.752, 8.855], [9.002, 6.321, 5.626], [6.217, 1.738, 10.479], [10.246, 2.674, 8.168], [8.761, 2.582, 12.244], [6.013, 2.256, 9.002], [10.004, 3.448, 12.848], [3.163, 4.462, 7.407], [10.285, 2.918, 9.84], [1.547, 4.811, 12.01], [6.283, 9.903, 11.638], [3.552, 1.296, 6.086], [1.809, 5.321, 7.105], [5.166, 4.01, 13.527], [9.44, 5.14, 6.654], [1.423, 5.681, 8.658], [2.34, 0.419, 6.721], [10.411, 4.81, 12.028], [8.935, 7.883, 5.986], [7.305, 10.165, 7.572], [1.722, 9.691, 10.629], [7.548, 3.654, 11.958], [4.047, 4.688, 8.799], [1.264, 8.144, 6.485], [5.156, 1.198, 8.104], [0.493, 4.634, 6.385], [6.23, 7.901, 9.895], [5.386, 0.696, 11.377], [9.273, 1.995, 10.778], [9.471, 5.82, 8.132], [0.996, 1.225, 6.315], [10.416, 8.448, 5.582], [3.994, 0.41, 10.614], [2.024, 6.709, 6.239], [6.22, 2.295, 5.976], [6.49, 9.203, 6.524], [7.465, 2.416, 8.293], [5.609, 8.139, 7.379], [10.148, 7.223, 10.265], [2.268, 9.375, 6.198], [1.332, 2.666, 10.328], [5.518, 10.246, 5.789], [4.396, 5.002, 24.505], [8.034, 5.95, 20.184], [6.88, 10.251, 22.738], [8.355, 3.251, 24.124], [9.77, 6.688, 20.119], [8.426, 0.346, 19.128], [0.014, 1.45, 20.926], [1.63, 3.248, 22.739], [4.398, 8.5, 24.502], [6.877, 3.252, 22.742], [9.602, 3.26, 22.537], [4.398, 1.501, 24.502], [1.409, 9.055, 15.458], [5.765, 5.002, 23.032], [4.355, 10.253, 22.545], [2.034, 8.09, 12.844], [5.6, 5.125, 20.918], [1.63, 6.748, 22.741], [1.956, 1.496, 24.552], [9.65, 1.503, 24.491], [2.87, 5.523, 20.246], [0.516, 4.998, 23.024], [9.959, 5.034, 18.602], [7.21, 8.502, 24.553], [1.955, 4.996, 24.554], [5.981, 3.068, 18.292], [3.112, 1.019, 19.676], [5.783, 1.258, 20.864], [1.989, 1.545, 18.164], [0.52, 8.497, 23.021], [4.351, 6.753, 22.546], [3.345, 8.537, 19.58], [0.853, 2.93, 19.118], [6.666, 8.315, 17.039], [5.574, 6.43, 16.727], [7.956, 3.125, 19.9], [6.772, 1.534, 19.193], [0.52, 1.497, 23.021], [7.21, 1.5, 24.552], [7.754, 4.573, 14.696], [6.865, 0.383, 16.107], [9.975, 10.177, 20.161], [6.675, 4.759, 19.262], [1.956, 8.499, 24.552], [4.174, 8.034, 16.765], [6.879, 6.751, 22.742], [1.632, 10.249, 22.736], [1.591, 4.891, 18.987], [9.191, 8.273, 18.836], [5.162, 6.167, 18.66], [9.648, 5.004, 24.498], [9.828, 3.289, 20.408], [9.65, 8.5, 24.493], [8.356, 6.749, 24.125], [4.35, 3.256, 22.547], [9.603, 6.752, 22.536], [7.208, 5.001, 24.555], [3.101, 3.247, 24.131], [8.356, 10.25, 24.122], [5.767, 1.5, 23.03], [9.606, 10.252, 22.536], [3.102, 10.247, 24.128], [0.18, 8.437, 20.89], [5.203, 9.863, 16.717], [3.319, 0.155, 16.998], [4.409, 6.726, 20.454], [3.102, 6.747, 24.131], [5.768, 8.502, 23.03], [4.44, 10.244, 20.396], [1.168, 6.838, 18.502], [0.353, 5.019, 20.878], [2.354, 0.326, 15.048], [5.452, 8.489, 20.937], [2.463, 4.076, 15.589], [6.819, 5.229, 13.086], [5.528, 10.446, 18.608], [5.162, 7.612, 12.245], [9.203, 4.999, 16.526], [7.304, 2.239, 15.164], [2.624, 3.73, 17.588], [9.248, 7.361, 15.926], [1.671, 0.192, 13.148], [8.603, 8.972, 17.04], [0.819, 10.365, 18.603], [0.377, 7.335, 14.353], [5.933, 6.896, 14.688], [4.084, 7.734, 14.055], [8.777, 2.753, 16.359], [2.174, 8.544, 17.885], [5.277, 1.398, 12.814], [3.961, 5.439, 15.877], [9.848, 6.081, 12.809], [7.226, 5.463, 17.341], [4.327, 9.69, 14.627], [0.85, 5.48, 15.604]]}, "structure_after_r2SCAN": {"cell_angstrom": [10.5, 10.5, 30.0], "elements": "O Si O O Si Si O O O O O Si O Si O Si O O Si O O O O Si Si O Si O Si O Si O O O Si Si O O Si O O O Si O Si O Si Si Si O O O Si Si O O O Si O O O O O O O Si O O O O O O O O O Hf Hf O O O O O O O O Hf O O O O O O O Hf O O O O O O Hf Hf O O O O Hf O Hf Hf O O O Hf Hf O O O O Hf O O O Hf O Hf O O O Hf Hf Hf O Hf O Hf O Hf Hf Hf Hf O O Hf O Po Po O O Dy Po O O O Po O Dy O Po O Po O O O O O O", "tags": "10000011001001100010110110111100101010111001000100110000111000100000101021221112222212211222121221111221111112211112122111212222222222111122111111111111111111111111111", "positions_angstrom": [[8.67, 9.367, 9.902], [5.124, 1.172, 6.467], [5.323, 3.706, 8.805], [8.865, 1.651, 6.17], [7.66, 2.62, 6.688], [10.136, 1.412, 7.14], [8.246, 1.406, 13.38], [3.685, 2.036, 14.679], [8.237, 4.099, 6.436], [4.528, 6.225, 8.811], [10.181, 8.949, 12.174], [8.641, 9.618, 8.296], [7.549, 8.554, 5.445], [4.29, 2.549, 13.267], [3.076, 2.765, 12.236], [0.167, 6.698, 8.831], [8.772, 8.165, 7.594], [3.753, 8.69, 9.272], [2.933, 10.021, 9.662], [9.89, 0.076, 8.018], [9.912, 4.35, 10.41], [1.306, 1.44, 15.979], [0.75, 8.021, 8.034], [9.218, 8.317, 11.017], [1.314, 9.312, 12.113], [2.434, 0.303, 8.33], [6.35, 8.276, 11.408], [7.864, 7.806, 11.81], [2.285, 3.629, 11.144], [3.322, 4.373, 10.188], [5.025, 7.752, 8.855], [9.002, 6.321, 5.626], [6.17, 1.69, 10.464], [10.246, 2.674, 8.168], [8.733, 2.435, 12.212], [6.013, 2.256, 9.002], [9.993, 3.302, 12.81], [3.163, 4.462, 7.407], [10.262, 2.842, 9.831], [1.459, 4.775, 11.968], [6.234, 9.852, 11.6], [3.552, 1.296, 6.086], [1.809, 5.321, 7.105], [5.13, 3.939, 13.355], [9.44, 5.14, 6.654], [1.423, 5.681, 8.658], [2.34, 0.419, 6.721], [10.322, 4.686, 11.99], [8.935, 7.883, 5.986], [7.305, 10.165, 7.572], [1.659, 9.585, 10.55], [7.552, 3.513, 11.872], [4.047, 4.688, 8.799], [1.264, 8.144, 6.485], [5.156, 1.198, 8.104], [0.493, 4.634, 6.385], [6.26, 7.884, 9.851], [5.334, 0.642, 11.351], [9.293, 1.864, 10.747], [9.471, 5.82, 8.132], [0.996, 1.225, 6.315], [10.416, 8.448, 5.582], [3.917, 0.387, 10.628], [2.024, 6.709, 6.239], [6.22, 2.295, 5.976], [6.49, 9.203, 6.524], [7.465, 2.416, 8.293], [5.609, 8.139, 7.379], [10.119, 7.19, 10.26], [2.268, 9.375, 6.198], [1.324, 2.644, 10.284], [5.518, 10.246, 5.789], [4.27, 4.578, 24.247], [7.871, 5.565, 19.931], [6.754, 9.826, 22.479], [8.229, 2.827, 23.866], [9.606, 6.298, 19.93], [8.309, -0.048, 18.825], [-0.127, 1.033, 20.644], [1.504, 2.823, 22.48], [4.272, 8.075, 24.243], [6.751, 2.828, 22.483], [9.476, 2.835, 22.279], [4.272, 1.076, 24.244], [1.292, 8.872, 15.342], [5.639, 4.578, 22.774], [4.229, 9.829, 22.286], [1.976, 7.959, 12.748], [5.458, 4.699, 20.627], [1.504, 6.323, 22.482], [1.83, 1.071, 24.294], [9.524, 1.079, 24.232], [2.717, 5.204, 20.001], [0.391, 4.574, 22.765], [9.82, 4.692, 18.373], [7.084, 8.078, 24.294], [1.829, 4.571, 24.295], [5.931, 2.669, 17.914], [2.97, 0.582, 19.468], [5.682, 0.864, 20.595], [1.852, 1.183, 18.004], [0.394, 8.073, 22.763], [4.226, 6.329, 22.288], [3.206, 8.164, 19.356], [0.745, 2.583, 18.908], [6.582, 8.05, 16.807], [5.498, 6.139, 16.504], [7.812, 2.734, 19.649], [6.658, 1.151, 18.917], [0.394, 1.073, 22.762], [7.085, 1.076, 24.293], [7.687, 4.383, 14.54], [6.76, 0.199, 15.968], [9.796, 9.75, 19.987], [6.558, 4.375, 18.987], [1.83, 8.075, 24.294], [4.098, 7.749, 16.372], [6.753, 6.326, 22.484], [1.507, 9.824, 22.477], [1.428, 4.567, 18.773], [9.011, 7.926, 18.665], [5.023, 5.811, 18.389], [9.523, 4.579, 24.239], [9.682, 2.882, 20.178], [9.524, 8.075, 24.234], [8.23, 6.325, 23.867], [4.224, 2.832, 22.288], [9.477, 6.328, 22.278], [7.082, 4.576, 24.297], [2.975, 2.822, 23.872], [8.23, 9.825, 23.864], [5.641, 1.076, 22.772], [9.48, 9.827, 22.278], [2.976, 9.823, 23.87], [0.084, 8.038, 20.639], [5.111, 9.585, 16.484], [3.236, -0.119, 16.812], [4.298, 6.329, 20.215], [2.976, 6.323, 23.872], [5.642, 8.077, 22.772], [4.348, 9.833, 20.174], [1.003, 6.54, 18.287], [0.211, 4.615, 20.626], [2.261, 0.096, 14.93], [5.36, 8.078, 20.668], [2.352, 3.834, 15.42], [6.806, 5.097, 12.956], [5.415, 10.055, 18.386], [5.12, 7.534, 12.145], [9.14, 4.803, 16.305], [7.214, 2.073, 15.117], [2.516, 3.453, 17.384], [9.169, 7.151, 15.776], [1.644, 0.088, 13.018], [8.489, 8.722, 16.91], [0.7, 9.918, 18.379], [0.286, 7.16, 14.248], [5.864, 6.64, 14.474], [4.011, 7.532, 13.938], [8.744, 2.532, 16.221], [2.003, 8.231, 17.723], [5.212, 1.323, 12.793], [3.878, 5.134, 15.639], [9.665, 5.926, 12.741], [7.136, 5.162, 17.11], [4.253, 9.5, 14.405], [0.8, 5.334, 15.415]]}, "notes_on_the_results": {"known_limit": "Where our DFT code holds a lanthanide's 4f shell in the core, it uses pslibrary's PAW files with an added f projector. That projector was set by agreement with VASP, so a repeat in VASP isn't wholly independent. "}, "run_times": ["melt and quench of 2 cells with the learned potential PET-MAD, 64 runs (167 atoms): 2,096 to 4,806 s each on 4 vCPUs (AMD EPYC, Intel Xeon).", "r²SCAN relaxation in our DFT code, 128 runs (167 atoms): 538 to 2,374 s each on 16 vCPUs (AMD EPYC, Intel Xeon).", "HSE06 single point in our DFT code, 4 runs (167 atoms): 766 to 1,958 s each on 16 vCPUs (AMD EPYC, Intel Xeon)."]}